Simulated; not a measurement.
{"formula": "FrY(CO3)2", "space_group": "C2/c", "property": "refractive index and optical absorption", "method": {"name": "r²SCAN by independent particles, moved to HSE06's gap, without excitons, local fields, phonons or spin–orbit coupling", "program": "dft", "known_error": "In our tests on 54 crystals with direct gaps over 1.2 eV, it missed the refractive index measured below the gap by 3% on average, while Abbe numbers were about a quarter too high, and absorption near the edge was often only half the measured."}, "notes": ["The onsets share the error of HSE06's gap. In our tests on 19 crystals other than halides to which it gave over 6 eV, HSE06 missed the measured gap, mostly an edge of absorption, by 0.65 eV on average, and was usually too narrow.", "Coordinates of k are in the reciprocal axes of the conventional cell.", "The remaining notes are on the crystal's structure and ground state.", "Nearly all the compounds of Fr from which the hull is built are copies of like elements' compounds, so a missing competing phase is likelier than usual.", "The gap in r²SCAN is typically 20 to 30% too narrow, by our tests."], "structure": {"cell": {"a": 9.121, "b": 9.204, "c": 7.478, "beta": 111.34}, "sites": [["Fr", "4e", 0, 0.0926, 0.25], ["Y", "4e", 0, 0.591, 0.25], ["C", "8f", 0.2167, 0.3674, 0.2298], ["O", "8f", 0.0843, 0.3784, 0.0838], ["O", "8f", 0.1789, 0.2259, 0.7627], ["O", "8f", 0.2335, 0.4571, 0.3676]], "relaxed_in": "r²SCAN", "starting_structure": "a guess, made by putting other elements into another crystal's structure, with its cell estimated from like compounds, by learned potentials and a fit to DFT's volumes"}, "values": {"refractive_index_at_long_wavelengths": 1.69, "electronic_permittivity": 2.86, "refractive_index_at_589_nm": 1.71, "refractive_index_at_589_nm_by_polarisation": {"at 21° from c": 1.66, "along b": 1.71, "at 42° from a": 1.75}, "birefringence_at_long_wavelengths": 0.082, "birefringence_at_589_nm": 0.086, "abbe_number": 60, "onset_of_direct_absorption_at_1_per_μm_eV": 6.59, "onset_above_band_gap_eV": 0.56, "onset_of_direct_absorption_at_10_per_μm_eV": 7.47, "direct_absorption_at_589_nm_per_μm": 0, "efficiency_of_an_ideal_solar_cell_0.5_μm_thick_by_direct_absorption_percent": 0.0}, "ground_state": {"method": "r²SCAN", "program": "dft", "energy_above_hull_meV_per_atom": 0, "magnetic_order": "none"}, "notes_on_the_results": {"notes": ["Every transition is moved up by 1.28 eV, which makes the least direct gap 6.03 eV, as in HSE06. That is also its band gap.", "The transition across r²SCAN's least direct gap, at the zone-boundary point k = (0, 1, 0), is forbidden or nearly so: its Kane energy 2|p|²/m is under 0.01 eV. The first transition at that point whose mean Kane energy is 1 eV or more lies 1.31 eV higher.", "Direct absorption that is under 1 per μm, but can still matter in a thick piece, begins at the least direct gap of 6.03 eV.", "Some polarisation reaches 1 per μm at 6.43 eV, and at 6.73 eV all of them do, a spread of 0.30 eV. The first polarisation lies at 42° from c and the last along b, 90° apart.", "Up to 13 eV, the mean ε₂, smoothed by 0.1 eV, has peaks of 3.4 at 8.5 eV and 2.3 at 12.2 eV."]}, "run_times": {"this_property": ["HSE06 single point with band energies (20 atoms, 18 k-points, bands at 4 k-points): 16 s on 16 vCPUs (Intel Xeon).", "r²SCAN single point with independent-particle optics, 2 runs (20 atoms, 60 k-points): 47 s (1 k-point for the optics, 49 empty bands) and 17 min (72 empty bands, k·p interpolation between the k-points) on 4 vCPUs (Intel Xeon).", "Together these used 74 vCPU-minutes."]}}